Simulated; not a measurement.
{"formula": "PaOI", "space_group": "R-3m", "property": "one free layer's structure and bands, and the energy to peel it off the crystal", "method": {"name": "r²SCAN+rVV10, with HSE06 for the gap that is marked so", "program": "dft", "known_error": "Layers with moments or a Hubbard U are all but untested against measurement, and in our tests of r²SCAN+rVV10 on others its exfoliation energies lay within the wide scatter of measurements for three crystals and 35% under the one measurement for a fourth, the gaps of 11 monolayers were on average a fifth narrower than tunnelling spectra give on a substrate (which itself narrows them), and the ionisation energies of three dichalcogenides were within 0.15 eV of the usual values on a substrate, so that with the narrow gaps their affinities came out 0.4 to 0.6 eV too large, while wide-gap BN's ionisation energy was 1.5 eV too small. Those tests were all without HSE06."}, "notes": ["The gap is called direct or indirect in the zone of the layer's magnetic cell.", "X lies along the layer's a, and Y along its b.", "The f electrons may fill other orbitals in each run in HSE06 or with spin–orbit coupling, which isn't checked, so those gaps are less sure.", "The layer's other figures leave out spin–orbit coupling.", "The free layer keeps the order of spins that it has within the crystal, and no other was tried.", "With f moments and little or no gap, the free layer can settle with other f orbitals filled than the crystal has, which isn't checked directly, and which probably made an exfoliation energy about 75% too large in one test.", "The crystal's spins or orbitals distort it. The bulk structure given here averages that out, but the layer keeps it, and its strain and contacts are counted from the distorted crystal.", "The shortest contact between the crystal's layers is I–I.", "The layer was relaxed with about 14 Å of vacuum between its images, keeping its symmetry, and wasn't tested for distortions or unstable vibrations. Its cell is converged to about 0.3% by its stress, with any steps made between relaxations in fixed cells.", "The space group and the ground state are the bulk crystal's, as are the sizes of the errors in the later notes, though their warnings about the method hold for the layer too.", "The remaining notes are on the crystal's structure and ground state.", "Few compounds of Pa have been made, so a missing competing phase is likelier than usual.", "A partly filled 5f shell has several states in r²SCAN, and a calculation can end in one that is up to 0.1 eV per atom above the lowest, with another gap and another ranking of the magnetic orders.", "r²SCAN puts the filled 5f levels of protactinium too high and the empty ones too low, so the real gap may be much wider than r²SCAN's, as it was by 1.5 to 2 eV in our tests of three dioxides.", "r²SCAN+rVV10 can choose the wrong magnetic order, or give one to a crystal that really has none."], "caution": "Some of these results are doubtful; see the notes after them.", "values": {"exfoliation_energy_meV_per_Å2": 16.9, "exfoliation_energy_meV_per_atom": 38, "layer_band_gap_eV": 0.3, "layer_gap_is_direct": null, "layer_least_direct_gap_eV": 0.32, "layer_least_direct_gap_at": "X", "layer_band_gap_hse06_eV": 0.85, "layer_band_gap_with_spin_orbit_eV": 0.23, "layer_ionisation_energy_eV": 3.97, "layer_electron_affinity_eV": 3.67, "layer_magnetic_order": "antiferromagnetic", "layer_thickness_between_outermost_nuclei_Å": 7.38, "layer_strain_when_freed_percent": 0.0, "layer_spacing_in_the_crystal_Å": 10.82, "shortest_contact_between_layers_Å": 4.14}, "structure": {"free_layer": {"layer_group_in_its_standard_setting": "p2/m11", "cell": {"a": 3.97, "b": 13.752, "gamma": 90.0}, "columns": ["element", "x", "y", "height_Å", "moment_within_its_sphere_μB"], "atoms": [["Pa", 0.0, 0.3324, -1.349, 0.82], ["Pa", 0.0, 0.8324, -1.349, -0.82], ["Pa", 0.5, 0.0882, -1.347, 0.72], ["Pa", 0.5, 0.5882, -1.347, -0.72], ["Pa", 0.5, 0.4118, 1.347, 0.72], ["Pa", 0.5, 0.9118, 1.347, -0.72], ["Pa", 0.0, 0.1676, 1.349, 0.82], ["Pa", 0.0, 0.6676, 1.349, -0.82], ["O", 0.0, 0.1666, -1.083, -0.03], ["O", 0.0, 0.6666, -1.083, 0.03], ["O", 0.5, 0.4206, -0.987, -0.01], ["O", 0.5, 0.9206, -0.987, 0.01], ["O", 0.5, 0.0794, 0.987, -0.01], ["O", 0.5, 0.5794, 0.987, 0.01], ["O", 0.0, 0.3334, 1.083, -0.03], ["O", 0.0, 0.8334, 1.083, 0.03], ["I", 0.5, 0.2531, -3.688, 0.0], ["I", 0.5, 0.7531, -3.688, 0.0], ["I", 0.0, 0.0014, -3.644, 0.0], ["I", 0.0, 0.5014, -3.644, 0.0], ["I", 0.0, 0.4986, 3.644, 0.0], ["I", 0.0, 0.9986, 3.644, 0.0], ["I", 0.5, 0.2469, 3.688, 0.0], ["I", 0.5, 0.7469, 3.688, 0.0]], "relaxed_in": "r²SCAN+rVV10"}, "bulk_crystal": {"cell": {"a": 3.97, "c": 32.462}, "sites": [["Pa", "6c", 0, 0, 0.2082], ["O", "6c", 0, 0, 0.1348], ["I", "6c", 0, 0, 0.3871]], "relaxed_in": "r²SCAN+rVV10", "starting_structure": "a calculated one from the Alexandria database"}}, "ground_state": {"method": "r²SCAN+rVV10", "program": "dft", "energy_above_hull_meV_per_atom": 16, "magnetic_order": "antiferromagnetic"}, "notes_on_the_results": {"notes": ["The layer's gap comes out indirect, with its valence top at S and its conduction bottom at X, but by under 0.1 eV, too little for the method to settle.", "In HSE06, by the DFT code, at the same positions and without spin–orbit coupling, the layer's gap is 0.85 eV. That is from a start with the d or f orbitals filled another way, which ends 4 meV per atom below the usual start, with no atom moved. The crystal's gap in HSE06 is 0.74 eV.", "In the DFT code's r²SCAN+rVV10, the layer's gap is 0.23 eV with spin–orbit coupling and 0.30 eV without. The gaps alone don't show whether it has inverted the bands. The edges weren't searched for, so the gap with it may be narrower. The run with the coupling was started with the spins along the layer's normal.", "The cell given is the layer's magnetic one, with 2 times the area of its chemical cell.", "The remaining notes are on the crystal's structure and ground state.", "The ground state's moments on protactinium are the spins alone, without the orbital moments that spin–orbit coupling brings. The real moments on protactinium, and their order, may be quite different, or they may vanish.", "In its magnetic order, a distortion strains the crystal by up to 0.3% and shifts atoms by up to 0.07 Å, which is averaged out in the structure that is given.", "The ground state's band edges weren't searched for again with spin–orbit coupling, so its gap with that may be too wide."]}, "run_times": {"this_property": ["r²SCAN+rVV10 single point, 9 runs (24 atoms, spin-polarised): from 21 s (24 k-points, cell with vacuum) to 76 s (96 k-points) on 16 vCPUs, summing to 6.9 min.", "r²SCAN+rVV10 relaxation in a fixed cell, 3 runs (24 atoms, 24 k-points, spin-polarised, cell with vacuum): from 36 s to 82 s (both of those: 6 steps) on 16 vCPUs, summing to 2.6 min.", "r²SCAN+rVV10 single point with band energies, 5 runs (24 atoms, spin-polarised, cell with vacuum): from 29 s (10 k-points, bands at 13 k-points) to 90 s (24 k-points, bands at 49 k-points) on 16 vCPUs (AMD EPYC), summing to 6.2 min.", "HSE06 single point with band energies, 6 runs (24 atoms, spin-polarised): from 33 min (6 k-points, bands at 10 k-points, cell with vacuum) to 94 min (20 k-points, bands at 8 k-points) on 32 vCPUs, summing to 5.3 h.", "PBEsol+U single point, 4 runs (24 atoms, spin-polarised): from 45 s (4 k-points, cell with vacuum) to 10 min (12 k-points) on 4 vCPUs, summing to 20 min.", "PBEsol+U search for the lowest filling of the orbitals (24 atoms, 4 k-points, spin-polarised, cell with vacuum, light settings): 6.5 min on 4 vCPUs (AMD EPYC).", "PBEsol+U search for the lowest filling of the orbitals (24 atoms, 12 k-points, spin-polarised, light settings): 6.1 min on 16 vCPUs (AMD EPYC).", "r²SCAN+rVV10+SOC single point with band energies (24 atoms, 10 k-points, bands at 13 k-points, cell with vacuum): 2.7 min on 16 vCPUs (Intel Xeon).", "Together these used 177 vCPU-hours."]}}